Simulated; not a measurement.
{"formula": "ZrTi5Ni6", "space_group": "Cmmm", "property": "relaxed structure and formation energy", "method": {"name": "r²SCAN", "program": "dft", "known_error": "On alloys and other crystals with few anions or none in our tests, it missed measured formation enthalpies by 0.05 eV per atom and volumes by 1.5% on average. Its competing phases and elements may have used any of our builds. Put on one zero, their energies agreed within 0.13 meV per atom in nine of ten, but about one magnetic run in fifty ended in another state."}, "notes": ["A learned potential took the relaxation's first steps, and DFT finished it. No distortion of lower symmetry was looked for, except any that an order of spins or orbitals brings, so the crystal may be unstable against one.", "The hull is built from a list of measured and predicted phases of these elements, in the same method. Most of those were relaxed by a learned potential and then loosely by DFT, which in a few left the potential's cell as it was.", "In our tests the cohesive energies of 22 transition metals missed by 0.4 eV per atom on average, and a compound carries its elements' errors in proportion.", "The states at the Fermi level are averaged over about 0.1 eV.", "A label such as Ti1 counts that element's sites, in the structure's order.", "The formation energy is relative to ω-Zr (lower in r²SCAN than its usual form), ω-Ti (lower in r²SCAN than its usual form) and ferromagnetic fcc Ni.", "Our list of phases has no other structure of this formula, so none was compared.", "r²SCAN can give a metal moments that are too large, or that the real one lacks, and can choose the wrong order."], "structure": {"cell": {"a": 4.165, "b": 12.491, "c": 6.429}, "sites": [["Zr", "2a", 0, 0, 0], ["Ti", "2d", 0, 0, 0.5], ["Ti", "4i", 0, 0.3243, 0], ["Ti", "4j", 0, 0.3339, 0.5], ["Ni", "4l", 0, 0.5, 0.284], ["Ni", "8n", 0, 0.1679, 0.2847]], "relaxed_in": "r²SCAN", "before_relaxation": {"source": "a calculated one from the Alexandria database", "space_group": "Cmmm", "cell": {"a": 4.198, "b": 12.611, "c": 6.426}, "sites": [["Zr", "2a", 0, 0, 0], ["Ti", "2d", 0, 0, 0.5], ["Ti", "4i", 0, 0.3258, 0], ["Ti", "4j", 0, 0.3347, 0.5], ["Ni", "4l", 0, 0.5, 0.2798], ["Ni", "8n", 0, 0.171, 0.2787]]}}, "values": {"formation_energy_eV_per_atom": -0.349, "energy_above_hull_meV_per_atom": 61, "cohesive_energy_eV_per_atom": 5.1, "band_gap_eV": 0.0, "states_at_fermi_level_per_eV_per_atom": 0.72, "unenhanced_sommerfeld_coefficient_mJ_per_K2_per_mol_of_atoms": 1.69, "density_g_per_cm3": 6.78, "volume_Å3_per_atom": 13.94, "magnetic_order": "antiferromagnetic", "kind_of_order_is_decided_in_this_method": true, "net_moment_μB_per_formula_unit": 0.0, "dimensions_of_bonding": 3, "is_polar": false, "nearest_neighbours_Å": {"Ti–Ni": 2.49, "Zr–Ni": 2.77}, "neighbours": {"Zr": "8 Ni (4 at 2.77 and 4 at 2.78 Å) and 6 Ti (4 at 3.03 and 2 at 3.21 Å)", "Ti1": "8 Ni (4 at 2.50 and 4 at 2.51 Å), 4 Ti at 2.94 Å and 2 Zr at 3.21 Å", "Ti2": "8 Ni (2 at 2.68, 4 at 2.77 and 2 at 2.86 Å), 4 Ti (2 at 2.79 and 2 at 3.22 Å) and 2 Zr at 3.03 Å", "Ti3": "8 Ni (2 at 2.49 and 6 at 2.50 Å) and 6 Ti (2 at 2.94, 2 at 2.95 and 2 at 3.22 Å)", "Ni1": "6 Ti (4 at 2.50 and 2 at 2.86 Å), 2 Zr at 2.77 Å and 5 Ni (1 at 2.78 and 4 at 2.96 Å)", "Ni2": "7 Ti at 2.49 to 2.77 Å, 5 Ni (1 at 2.77, 2 at 2.92 and 2 at 2.96 Å) and 1 Zr at 2.78 Å"}, "lowest_mixture_of_other_formulas": [{"formula": "TiNi", "space_group": "Cmcm", "share_of_atoms": 0.833, "formation_energy_eV_per_atom": -0.4, "structure_is_from": "the Materials Project"}, {"formula": "ZrNi", "space_group": "Cmcm", "share_of_atoms": 0.167, "formation_energy_eV_per_atom": -0.456, "structure_is_from": "the Materials Project"}], "energy_above_that_mixture_meV_per_atom": 61}, "run_times": {"relaxation_and_ground_state": ["The learned potential PET-OMat, first guess at the structure, which DFT may not use (12 atoms): 9 s on 4 vCPUs (AMD EPYC).", "r²SCAN single point, 5 runs (12 atoms): from 18 s (192 k-points, light settings) to 58 s (192 k-points, spin-polarised, light settings) on 4 vCPUs (Intel Xeon), summing to 3.0 min.", "r²SCAN single point, 14 runs (spin-polarised): from 21 s (24 atoms, 96 k-points, light settings) to 1.8 min (24 atoms, 288 k-points) on 16 vCPUs, summing to 8.7 min.", "r²SCAN relaxation (12 atoms, 216 k-points, spin-polarised, 6 steps): 38 s on 16 vCPUs (Intel Xeon).", "r²SCAN single point with band energies (24 atoms, 288 k-points, bands at 124 k-points, spin-polarised): 59 s on 16 vCPUs (AMD EPYC).", "Together these used 3.0 vCPU-hours."]}}